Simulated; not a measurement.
{"formula": "Ge3F8", "space_group": "P2_1/c", "property": "band gap under pressure", "method": {"name": "r²SCAN+rVV10, from cells of slightly less and more volume with the shape and atoms relaxed, at 0 K", "program": "dft", "known_error": "In our tests of r²SCAN on nine mostly stiff crystals without moments, the gap's dE/d ln V was on average 1.0 eV from the measured one and its dE/dP 7 meV per GPa, though a soft crystal's error per GPa can be many times that."}, "notes": ["Its molecules, chains or layers are only weakly bound to one another, so the modulus, and any slope per GPa, is rough.", "The remaining notes are on the crystal's structure and ground state.", "The gap of a halide in r²SCAN+rVV10 is typically 25 to 35% too narrow, by our tests."], "caution": "Some of these results are doubtful; see the notes after them.", "values": {"gap_slope_with_pressure_meV_per_GPa": 2.3, "gap_slope_with_log_volume_eV": -0.07, "least_direct_gap_slope_with_log_volume_eV": -0.03, "hydrostatic_bulk_modulus_GPa": 30.1}, "structure": {"cell": {"a": 4.86, "b": 5.038, "c": 12.606, "beta": 111.89}, "sites": [["Ge", "2a", 0, 0, 0], ["Ge", "4e", 0.3748, 0.0926, 0.3317], ["F", "4e", 0.0159, 0.5602, 0.3623], ["F", "4e", 0.219, 0.6952, 0.0584], ["F", "4e", 0.3317, 0.1867, 0.0375], ["F", "4e", 0.4127, 0.0799, 0.752]], "relaxed_in": "r²SCAN+rVV10", "starting_structure": "a calculated one from the Materials Project"}, "ground_state": {"method": "r²SCAN+rVV10", "program": "dft", "energy_above_hull_meV_per_atom": 0, "band_gap_eV": 5.02, "magnetic_order": "none"}, "notes_on_the_results": {"notes": ["With 2% less and more volume (steps of 0.02 in ln V), and the shape and atoms relaxed, the pressure changes by +0.65 and −0.55 GPa, which is a bulk modulus of 30.1 GPa. Each 1% of volume changes a by 0.56%, b by 0.26% and c by 0.27%, and the angles too.", "The r²SCAN+rVV10 gap changes by +2 meV when squeezed and by −1 meV when stretched, so dE/d ln V is −0.07 eV and dE/dP is 2.3 meV per GPa.", "The least direct gap changes by +1 meV when squeezed and by 0 meV when stretched, so its dE/d ln V is −0.03 eV and its dE/dP is 1.0 meV per GPa.", "A slope of under 1 eV in the volume is within the method's error, so even its sign is unsure."]}, "run_times": {"this_property": ["r²SCAN+rVV10 relaxation in a fixed cell, 9 runs (22 atoms, 128 k-points): from 14 s (1 step) to 29 s (6 steps) on 16 vCPUs (AMD EPYC), summing to 3.0 min.", "r²SCAN+rVV10 single point with band energies, 3 runs (22 atoms, 32 k-points): from 7 s (bands at 30 k-points) to 8 s (bands at 60 k-points) on 16 vCPUs (AMD EPYC), summing to 22 s.", "Together these used 54 vCPU-minutes."]}}